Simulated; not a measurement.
{"formula": "Ba3CaCuSi6O17", "space_group": "Ama2", "property": "orbital make-up of the electronic states", "method": {"name": "r²SCAN+U (U = 3 eV on Cu), with Löwdin's projections of the states", "program": "our DFT code", "known_error": "In our tests on eleven compounds of Cr to Ni, VASP's U, which acts on other orbitals than our DFT code's, gave the d states 1 to 9 points more of the valence edge, in one made the lowest empty state another band's, and moved the d states' centre up by up to 0.4 eV and the anion's p down by up to 0.6 in the five where those were compared, while another choice of orbitals often changes a share by 10 to 60% of itself."}, "notes": ["Our DFT code projects the states on free atoms' orbitals, made orthogonal by Löwdin's method, and our own script averages over energy, so counts and shares are approximate.", "A shell's centre is the mean energy of the middle 80% of its filled states, over all its element's atoms, and its marks are the means around their 10% and 90% points. Its count includes its share of the bonds, so a formally empty shell has one too.", "What a shell has below the lowest energy that is counted, as in the 2s bands of N, O and F, is left out, so its count can be short.", "Energies are from the valence-band top, and states are counted down to −12 eV, or −17 for Ba 5p. A shell may have gaps between its marks, so its centre is a mean and needn't be a level. Weight in a distant band can pull a mark far out, and the centre too.", "The U lowers the filled states of the shell that it acts on and raises the empty ones, so these figures depend on its size.", "The shares of the highest filled and the lowest empty state are means over any states that are degenerate with them. Those within 0.3 eV can differ, since a flatter band nearby can outweigh that state.", "The rest of the states lies in shells that aren't named, such as most elements' outer s, or in no orbital, as between the atoms. Most metals' empty p shells aren't projected on, so their neighbours' counts and shares take in part of that weight.", "The empty d shells of Ba and Ca are projected on for the shares, and not for the counts.", "The d shells of Ba and Ca are wide enough to take in part of the neighbours' states, so their weight in the filled states can be too high.", "These states are calculated without spin–orbit coupling, which would split Ba 5p.", "The remaining notes are on the crystal's structure and ground state.", "In our tests on ten oxides and oxychlorides of divalent Cu, the gap in r²SCAN with a U missed measured ones by 0.4 eV on average, and was from 1.0 too narrow to 0.4 too wide.", "r²SCAN+U can choose the wrong magnetic order, or give one to a crystal that really has none."], "caution": "The crystal's structure or ground state is in some doubt; see the notes after the results.", "structure": {"cell": {"a": 16.084, "b": 7.094, "c": 14.415}, "sites": [["Ba", "4b", 0.25, 0.0332, 0], ["Ba", "8c", 0.113, 0.2585, 0.254], ["Ca", "4a", 0, 0, 0.0084], ["Cu", "4a", 0, 0, 0.5316], ["Si", "4b", 0.25, 0.0194, 0.4218], ["Si", "4b", 0.25, 0.0389, 0.6269], ["Si", "8c", 0.0891, 0.2651, 0.8796], ["Si", "8c", 0.0943, 0.2843, 0.6664], ["O", "4b", 0.25, 0.1289, 0.5222], ["O", "4b", 0.25, 0.1725, 0.3427], ["O", "4b", 0.25, 0.3167, 0.1351], ["O", "8c", 0.0057, 0.3049, 0.9384], ["O", "8c", 0.0097, 0.1933, 0.6268], ["O", "8c", 0.0746, 0.3511, 0.7745], ["O", "8c", 0.1084, 0.0442, 0.884], ["O", "8c", 0.1203, 0.4671, 0.6091], ["O", "8c", 0.1671, 0.123, 0.6777], ["O", "8c", 0.1692, 0.3804, 0.9233]], "relaxed_in": "r²SCAN+U (U = 3 eV on Cu)", "starting_structure": "a calculated one from the Materials Project"}, "values": {"filled_shells": {"Ba 5p": {"electrons_per_atom": 5.9, "centre_eV": -10.66, "lower_mark_eV": -10.8, "upper_mark_eV": -9.7}, "Cu 3d": {"electrons_per_atom": 9.2, "centre_eV": -3.25, "lower_mark_eV": -5.2, "upper_mark_eV": -1.4}, "Si 3p": {"electrons_per_atom": 0.9, "centre_eV": -4.96, "lower_mark_eV": -8.0, "upper_mark_eV": -2.0}, "O 2p": {"electrons_per_atom": 5.2, "centre_eV": -3.01, "lower_mark_eV": -6.7, "upper_mark_eV": -1.0}}, "shares_within_0.3_eV_of_the_valence_band_top_percent": {"O 2p": 75, "Cu 3d": 18, "Si 3p": 1, "Ba 5d": 1, "Ca 3d": 1, "the rest": 5}, "shares_within_0.3_eV_of_the_conduction_band_bottom_percent": {"Cu 3d": 66, "O 2p": 24, "Si 3p": 2, "Ba 5d": 1, "the rest": 7}, "shares_of_the_highest_filled_state_percent": {"O 2p": 77, "Cu 3d": 17, "Si 3p": 1, "the rest": 4}, "shares_of_the_lowest_empty_state_percent": {"Cu 3d": 67, "O 2p": 23, "Si 3p": 2, "Ba 5d": 1, "the rest": 7}, "other_spins_edge_below_the_valence_band_top_eV": 0.49, "other_spins_edge_above_the_conduction_band_bottom_eV": 1.9, "top_and_bottom_have_opposite_spins": true}, "ground_state": {"method": "r²SCAN+U", "program": "our DFT code", "energy_above_hull_meV_per_atom": 8, "magnetic_order": "ferromagnetic", "kind_of_order_is_decided_in_this_method": false}, "notes_on_the_results": {"notes": ["The highest energy at which Ba 5p holds most of the states is −10.47 eV, and the next band begins 1.05 eV above that.", "The remaining notes are on the crystal's structure and ground state.", "The magnetic order is undecided, since the lowest states are too close to rank with confidence. The spins lie 7.1 Å or more apart and hardly couple, so they would be paramagnetic at all but the lowest temperatures.", "The electrons with a U may settle in several states, and this is the lowest that a search found in this cell."]}, "run_times": {"this_property": ["Our DFT code, r²SCAN+U single point with density of states, 2 runs (56 atoms, 48 k-points, 324-point k-mesh for the density of states, spin-polarised): 12 to 15 min each on 16 vCPUs (AMD EPYC).", "Of these, the runs added for the analysis of the shells (methods run: r²SCAN+U) used 3.9 vCPU-hours.", "Of these, the runs added for the analysis of the band edges (methods run: r²SCAN+U) used 3.3 vCPU-hours.", "A calculation may also rest on runs that weren't added for it."]}}